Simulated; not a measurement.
{"formula": "CuMoO4", "space_group": "P2_1/c", "property": "relaxed structure and formation energy", "method": {"name": "r²SCAN", "program": "dft", "known_error": "On oxides and halides in our tests, it missed measured formation enthalpies by 0.07 eV per atom and volumes by 1% on average. Its competing phases and elements may have used any of our builds. Put on one zero, their energies agreed within 0.13 meV per atom in nine of ten, but about one magnetic run in fifty ended in another state."}, "notes": ["The hull is built from a list of measured and predicted phases of these elements, in the same method. Most of those were relaxed by a learned potential and then loosely by DFT, which in a few left the potential's cell as it was.", "In our tests the cohesive energies of 22 transition metals missed by 0.4 eV per atom on average, and a compound carries its elements' errors in proportion.", "A label such as Cu1 counts that element's sites, in the structure's order.", "The formation energy is relative to fcc Cu, bcc Mo and O₂ molecules.", "Its gap is called direct or indirect in the zone of the magnetic cell, which is twice as large as the crystal's primitive cell and folds its bands.", "r²SCAN can choose the wrong magnetic order, or give one to a crystal that really has none."], "caution": "Some of these results are doubtful; see the notes after them.", "values": {"formation_energy_eV_per_atom": -1.646, "energy_above_hull_meV_per_atom": 0, "cohesive_energy_eV_per_atom": 5.13, "band_gap_eV": 1.53, "gap_is_direct": true, "least_direct_gap_eV": 1.53, "density_g_per_cm3": 4.76, "volume_Å3_per_atom": 13.0, "magnetic_order": "antiferromagnetic", "kind_of_order_is_decided_in_this_method": true, "net_moment_μB_per_formula_unit": 0.0, "dimensions_of_bonding": 3, "is_polar": false, "nearest_neighbours_Å": {"Mo–O": 1.71, "Cu–O": 1.88}, "neighbours": {"Cu1 and Cu2": "5 O (4 at 1.88 to 1.99 and 1 at 2.39 to 2.43 Å) [distorted CuO₅ square pyramid; more O from 2.79 Å]", "Mo1 and Mo2": "4 O at 1.71 to 1.89 Å [MoO₄ tetrahedron, uneven bonds, angles 102 to 118°]", "O1": "1 Mo at 1.71 Å", "O2, O4, O6 and O8": "1 Mo at 1.75 to 1.78 Å and 1 Cu at 1.88 to 1.91 Å (Mo–O–Cu 142 to 167°)", "O3": "1 Mo at 1.89 Å and 3 Cu (1 at 1.98, 1 at 1.99 and 1 at 2.43 Å)", "O5": "1 Mo at 1.85 Å and 2 Cu at 1.92 and 1.93 Å", "O7": "1 Mo at 1.73 Å and 1 Cu at 2.39 Å (Mo–O–Cu 134°)"}, "shortest_distances_of_other_pairs_Å": {"Cu–Cu": 2.97, "Cu–Mo": 3.31}, "lowest_mixture_of_other_formulas": [{"formula": "Cu3Mo2O9", "space_group": "P-1", "share_of_atoms": 0.778, "formation_energy_eV_per_atom": -1.522, "structure_is_from": "the Materials Project"}, {"formula": "MoO3", "space_group": "P2_1/c", "share_of_atoms": 0.222, "formation_energy_eV_per_atom": -2.069, "structure_is_from": "the Materials Project"}], "energy_above_that_mixture_meV_per_atom": -2}, "measured": ["Measured on CuMoO4 (P-1): formation enthalpy -226.6 kcal/mol, or -1.638 eV/atom.", "Measured on CuMoO4 (P-1): formation enthalpy -225 kcal/mol (298 K).", "Measured on CuMoO4 (P-1): formation enthalpy -226.6 kcal/mol.", "Measured on CuMoO4 (P-1): volume 11.13 Å³/atom (diffraction).", "Measured on CuMoO4 (P-1): volume 12.68 Å³/atom (diffraction)."], "structure": {"cell": {"a": 8.255, "b": 9.395, "c": 9.926, "beta": 125.85}, "sites": [["Cu", "4e", 0.0132, 0.0044, 0.1719], ["Cu", "4e", 0.4118, 0.5065, 0.7354], ["Mo", "4e", 0.1512, 0.6895, 0.1119], ["Mo", "4e", 0.3634, 0.2261, 0.9107], ["O", "4e", 0.0538, 0.1481, 0.5837], ["O", "4e", 0.1077, 0.6221, 0.2542], ["O", "4e", 0.1549, 0.6102, 0.6022], ["O", "4e", 0.1903, 0.1363, 0.9309], ["O", "4e", 0.2611, 0.1081, 0.288], ["O", "4e", 0.355, 0.6078, 0.1253], ["O", "4e", 0.4548, 0.7168, 0.8891], ["O", "4e", 0.4778, 0.1046, 0.8579]], "relaxed_in": "r²SCAN", "before_relaxation": {"source": "a calculated one from the Open Quantum Materials Database", "space_group": "P2_1/c", "cell": {"a": 8.24, "b": 9.352, "c": 9.775, "beta": 125.9}, "sites": [["Cu", "4e", 0.0103, 0.0034, 0.1686], ["Cu", "4e", 0.4085, 0.5071, 0.7354], ["Mo", "4e", 0.1507, 0.6875, 0.1068], ["Mo", "4e", 0.3651, 0.2263, 0.9142], ["O", "4e", 0.0596, 0.1441, 0.5943], ["O", "4e", 0.111, 0.6215, 0.2557], ["O", "4e", 0.1495, 0.6102, 0.5926], ["O", "4e", 0.196, 0.1371, 0.9437], ["O", "4e", 0.2588, 0.1057, 0.291], ["O", "4e", 0.356, 0.6066, 0.1171], ["O", "4e", 0.4472, 0.7145, 0.8807], ["O", "4e", 0.4785, 0.1008, 0.8604]]}}, "notes_on_the_results": {"notes": ["DFT reaches this structure both by itself and after a learned potential has taken the relaxation's first steps. No distortion of lower symmetry was looked for, except any that an order of spins or orbitals brings, so the crystal may be unstable against one.", "Through its 5 O, Cu1 shares edges with 2 Cu, and corners with 1 Cu (Cu–O–Cu 103°) and 5 Mo. Through its 5 O, Cu2 shares an edge with 1 Cu, and corners with 1 Cu (Cu–O–Cu 103°) and 5 Mo. Through its 4 O, each Mo shares corners with 5 Cu.", "The MoO₃ in the mixture lies 28 meV per atom below a measured form, which is in space group Pnma (COD 9014987).", "Another structure of this formula, a measured one (COD 1535336) in space group P-1, lies 4 meV per atom below the crystal, which counts as a tie, and its volume is about 14% smaller.", "The relaxed crystal is itself among the listed phases, one from the Materials Project, and the Materials Project or the COD lists a sample in its space group.", "Without a U, the gap in r²SCAN of a compound with moments on an open d shell can be several times too narrow."]}, "run_times": {"relaxation_and_ground_state": ["The learned potential PET-MAD, first guess at the structure, which DFT may not use (48 atoms): 28 s on 4 vCPUs (AMD EPYC).", "r²SCAN single point, 59 runs: from 9 s (48 atoms, 16 k-points, light settings) to 84 s (96 atoms, 36 k-points, spin-polarised) on 16 vCPUs, summing to 23 min.", "r²SCAN relaxation, 4 runs (spin-polarised): from 30 s (48 atoms, 12 k-points, 6 steps) to 64 s (48 atoms, 16 k-points, 6 steps) on 16 vCPUs, summing to 2.8 min.", "r²SCAN single point with band energies, 2 runs (96 atoms, 36 k-points, spin-polarised): 2.1 min (bands at 36 k-points) and 8.4 min (bands at 29 k-points) on 16 vCPUs.", "Together these used 9.7 vCPU-hours."]}}